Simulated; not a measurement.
{"formula": "CaAg2Sb2", "space_group": "Cmcm", "property": "orbital make-up of the electronic states", "method": {"name": "r²SCAN, with Löwdin's projections of the states", "program": "our DFT code", "known_error": "In our tests on 61 crystals, our DFT code and VASP agreed within 0.05 eV on a centre and 1 point on a share nine times in ten, but another choice of orbitals often changes a share by 10 to 60% of itself, and typically moves a centre by 0.1 eV, or by 0.3 for an early metal's d and 0.7 for a metal's p."}, "notes": ["Our DFT code projects the states on free atoms' orbitals, made orthogonal by Löwdin's method, and our own script averages over energy, so counts and shares are approximate.", "A shell's centre is the mean energy of the middle 80% of its filled states, over all its element's atoms, and its marks are the means around their 10% and 90% points. Its count includes its share of the bonds, so a formally empty shell has one too.", "Energies are from the Fermi level, and states are counted down to −12 eV, or −17 for Sb 5s and Sb 5p. A shell may have gaps between its marks, so its centre is a mean and needn't be a level. Weight in a distant band can pull a mark far out, and the centre too.", "Densities of states are of both spins, and are converged to about 5%, except beside narrow peaks and in dips. Those at the Fermi level are averaged over about 0.1 eV, so beside a steep edge they take in its tail.", "The rest of the states lies in shells that aren't named, such as most elements' outer s, or in no orbital, as between the atoms. Most metals' empty p shells aren't projected on, so their neighbours' counts and shares take in part of that weight.", "The empty d shell of Ca is projected on for the shares, and not for the counts.", "The d shell of Ca is wide enough to take in part of the neighbours' states, so its weight at the Fermi level can be too high.", "These states are calculated without spin–orbit coupling, which would split Sb 5p."], "values": {"filled_shells": {"Ag 4d": {"electrons_per_atom": 9.9, "centre_eV": -4.79, "lower_mark_eV": -5.9, "upper_mark_eV": -3.6}, "Sb 5s": {"electrons_per_atom": 1.8, "centre_eV": -9.09, "lower_mark_eV": -10.6, "upper_mark_eV": -4.2}, "Sb 5p": {"electrons_per_atom": 3.9, "centre_eV": -2.41, "lower_mark_eV": -5.5, "upper_mark_eV": -0.5}}, "states_at_the_fermi_level_per_eV_per_atom": 0.37, "mean_states_per_eV_per_atom_in_ranges_from_the_fermi_level": {"−1.5 to 0 eV": 0.51, "−0.3 to 0 eV": 0.42, "0 to 0.3 eV": 0.33, "0 to 1.5 eV": 0.26}, "shares_at_the_fermi_level_percent": {"Sb 5p": 61, "Ca 3d": 15, "Ag 4d": 8, "Sb 5s": 2, "the rest": 14}, "states_at_the_fermi_level_per_eV_per_atom_of_its_element": {"Ca 3d": 0.28, "Ag 4d": 0.076, "Sb 5s": 0.019, "Sb 5p": 0.56}}, "structure": {"cell": {"a": 4.451, "b": 24.988, "c": 4.372}, "sites": [["Ca", "4c", 0, 0.1471, 0.25], ["Ag", "4c", 0, 0.5356, 0.25], ["Ag", "4c", 0, 0.9617, 0.25], ["Sb", "4c", 0, 0.3939, 0.25], ["Sb", "4c", 0, 0.7493, 0.25]], "relaxed_in": "r²SCAN", "starting_structure": "a calculated one from the Alexandria database"}, "ground_state": {"method": "r²SCAN", "program": "our DFT code", "energy_above_hull_meV_per_atom": 64, "magnetic_order": "none"}, "notes_on_the_results": {"notes": ["Within 1.5 eV of the Fermi level the density of states, per eV and atom and averaged over about 0.1 eV, is highest (0.59) at −1.25 eV. Within 1.5 eV of the Fermi level it is lowest (0.16) at +1.30 eV."]}, "run_times": {"this_property": ["Our DFT code, r²SCAN single point with density of states, 2 runs (10 atoms, 8×8×8 k-mesh, 15×15×15 k-mesh for the density of states): 51 to 68 s each on 16 vCPUs (AMD EPYC).", "Of these, the runs added for the analysis of the shells (methods run: r²SCAN) used 18 vCPU-minutes.", "Of these, the runs added for the analysis of the Fermi level (methods run: r²SCAN) used 14 vCPU-minutes.", "A calculation may also rest on runs that weren't added for it."]}}